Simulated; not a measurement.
{"material": "I-42d SiO₂(001), distorted by relaxation, on Fm-3m HfN(100)", "what": "A dielectric film's permittivity, and the inverse capacitance of its ideal interface, calculated in r²SCAN+rVV10", "check_against_measurements": "The interface capacitance from this method failed its check against measurements, so it is only an ideal, abrupt interface's and shouldn't be taken for a real device's. On six measured capacitors it did worse than guessing, being about 60 m²/F too low for two of amorphous Al₂O₃, for which sapphire stood in, and from 7 too low to 9 too high for the others. The permittivities were far better than guessing, but also missed the bars that were set beforehand: the static one through a few crystals with soft modes, and the electronic one narrowly.", "cell": {"method": "Both lattices are from r²SCAN+rVV10 in VASP, and the electrode is strained to fit the film. This is the pair's smallest fit, whose faces needn't be those that would grow. The learned potential PET-MAD, with D3's dispersion, relaxed 32 placings and chose the endings and how the two lie. r²SCAN+rVV10 in our DFT code then relaxed the stack to 0.01 eV/Å, within any symmetry that it nearly had, and with the electrode's last 3 Å held where that potential left it. The DFT runs have no spin. It wasn't searched for unstable modes, and nothing tests whether the two would react.", "film": {"bulk_lattice_lengths_A": [4.886, 4.886, 7.298], "atoms": 72, "thickness_between_outer_atoms_A": 21.1, "plane_at_the_interface_before_relaxing": "2 O"}, "electrode": {"bulk_lattice_lengths_A": [4.514, 4.514, 4.514], "atoms": 50, "thickness_between_outer_atoms_A": 9.5, "plane_at_the_interface_before_relaxing": "5 Hf and 5 N", "strain_in_the_plane": "−3.2% and −3.2%"}, "shortest_distance_across": "1.97 Å, from the electrode's Hf to the film's O"}, "warnings": ["Some of these results are doubtful; see the notes after them."], "definitions": "The permittivity is along the film's normal. For a film of thickness t, 1/C per area is t/(ε ε₀) plus this one interface's inverse capacitance, and a capacitor's other interface adds its own. t counts from where the film would begin if all its atoms had the density of its middle, and each Å by which that plane is moved into the film adds 11.29/ε m²/F. A negative value only means that the film acts thinner than t. The added oxide thickness is the same quantity in Å of SiO₂. The electrode's imperfect screening is included. A small part of that, the Fermi level's rise within its bands, was worked out from its levels outside the program. Here t counts from 1.68 Å above the electrode's highest atom. Our DFT code's own output counts t from the input's dielectric_boundary, midway between the two sides, and lacks that small part, so it prints another value.", "with_relaxed_ions": {"method": "r²SCAN+rVV10, on 4×4 k-points with 0.15 eV of Gaussian smearing. A charged sheet over the film draws in 3×10¹² electrons per cm², and the values come from a straight line through the potential's change in the film. The ions relax in its field, at 0 K, with the film free along its normal and in shear but clamped in its plane. Constant forces cancel those that the first relaxation left.", "program": "Our DFT code (PAW, 500 eV)", "known_error": "The permittivity was a median of 4% from measurements at room temperature, on 39 crystals, but four of the five measured above 30 came out 18 to 110% too high. The inverse capacitance failed its check, and in trials on about 40 stacks a thicker film, a tighter relaxation or an electrode's finer k-mesh moved it by up to 0.8 m²/F, but for one that then fell into another structure.", "warnings": ["Some of these results are doubtful; see the notes after them."], "errors_from_the_lines_bend_and_any_leak_alone": {"permittivity": 0.08, "inverse_capacitance_m2_per_F": 0.6}, "static_permittivity": 4.13, "inverse_interface_capacitance_m2_per_F": 1.8, "added_oxide_thickness_A": 0.6, "notes_on_the_results": {"warnings": ["The gate stack's results may be inaccurate because the permittivity varies by 2.1% near the middle of the film. Use a thicker film of one material."]}}, "with_frozen_ions": {"method": "r²SCAN+rVV10, on 4×4 k-points with 0.15 eV of Gaussian smearing. A charged sheet over the film draws in 3×10¹² electrons per cm², and the values come from a straight line through the potential's change in the film. The ions are frozen.", "program": "Our DFT code (PAW, 500 eV)", "known_error": "The permittivity was 5% too high on average, against 36 measured crystals. This inverse capacitance wasn't compared with measurements. A k-mesh twice as fine moved it by up to 0.3 m²/F on ten electrodes. VASP repeated it within 0.5 on five of the six stacks that had a value in both codes.", "errors_from_the_lines_bend_and_any_leak_alone": {"permittivity": 0.004, "inverse_capacitance_m2_per_F": 0.09}, "electronic_permittivity": 2.25, "inverse_interface_capacitance_m2_per_F": 3.9, "added_oxide_thickness_A": 1.3}, "bulk_crystal": {"method": "The dielectric response of the film's bulk crystal in r²SCAN+rVV10, along the film's normal, at 0 K and in a fixed cell", "program": "our DFT code", "known_error": "Against measurements, the electronic value was 5% too high on average (41 crystals). The static one was a median of 5% off (43), but up to 60% too high where a mode is soft, and over three times too high in rutile.", "pressure_at_this_lattice_GPa": -0.3, "static_permittivity": 4.02, "electronic_permittivity": 2.21}, "structure": {"about": "As relaxed above. The first 72 atoms are the film's.", "cell_in_the_plane_A": [[4.886, 4.886], [-4.886, 4.886]], "symbols": "O Si O O Si O O Si O O Si O O Si O O Si O O Si O O Si O O Si O O Si O O Si O O Si O O Si O O Si O O Si O O Si O O Si O O Si O O Si O O Si O O Si O O Si O O Si O O Si O Hf N Hf N Hf N Hf N Hf N Hf N Hf N Hf N Hf N Hf N Hf N Hf N Hf N Hf N Hf N Hf N Hf N Hf N Hf N Hf N Hf N Hf N Hf N Hf N Hf N", "positions_A": "-0.05 4.54 37.45; 0.18 6.00 37.05; 1.30 2.32 37.11; -0.94 7.11 37.12; -2.31 7.24 36.19; 2.66 3.71 35.32; -2.11 5.97 35.20; 2.56 4.48 33.90; 3.79 4.05 32.96; -3.79 5.56 33.22; 0.10 -0.07 32.19; 0.10 6.11 31.78; -0.18 3.64 30.94; -0.03 2.21 30.22; 1.50 1.89 29.83; -0.93 7.68 29.88; 2.75 2.36 28.92; 2.26 3.61 28.02; -1.61 6.03 27.99; 2.48 4.57 26.75; 3.99 4.39 26.22; -3.40 5.56 26.16; 0.30 0.01 25.28; -0.20 6.10 24.66; -0.25 3.65 23.67; 0.04 2.17 23.08; 1.57 2.02 22.58; -0.86 7.84 22.77; -1.97 7.25 21.77; 2.60 3.46 20.64; -1.36 5.88 21.13; 2.50 4.66 19.58; 3.96 5.03 19.02; -3.21 5.67 19.42; 0.47 0.58 18.36; 0.20 2.06 17.58; -1.08 2.24 38.52; -0.26 2.83 37.39; 1.56 6.46 36.48; -0.93 2.69 35.86; -2.37 2.27 35.35; -3.18 3.56 34.81; 2.62 6.07 34.16; -2.61 4.90 34.10; -1.38 4.46 33.16; 1.18 4.10 33.15; -0.07 4.57 32.25; -0.54 1.03 31.20; 0.95 8.57 31.40; 0.40 7.23 30.68; 1.51 6.65 29.66; -0.91 2.20 28.86; 2.42 7.11 28.42; -2.90 3.71 27.96; 2.21 6.10 27.18; -2.24 4.87 27.06; -1.10 4.19 26.15; 1.47 4.20 25.55; -0.02 4.53 25.00; -0.26 1.09 24.23; 0.94 8.50 24.53; 0.35 7.26 23.69; 1.53 6.63 22.80; -0.93 1.92 21.81; 2.38 6.99 21.48; -2.81 3.64 21.04; 1.93 6.00 20.29; -2.07 4.78 20.17; -0.96 4.01 19.26; 1.53 4.24 18.35; -0.03 3.85 17.90; -3.93 4.27 17.41; 2.16 5.83 6.24; 0.20 6.81 6.00; 0.20 6.81 8.42; 2.16 5.83 8.41; 2.16 5.83 10.73; 0.20 6.81 10.69; 0.20 6.80 12.99; 2.16 5.83 13.00; 2.15 5.83 15.16; 0.20 6.81 15.32; -3.70 3.88 6.24; 4.11 4.86 6.00; 4.11 4.85 8.42; -3.71 3.88 8.41; -3.70 3.88 10.67; 4.11 4.85 10.69; 4.13 4.86 12.97; -3.71 3.87 13.01; -3.72 3.89 15.49; 4.09 4.86 15.25; -0.77 4.86 6.24; -2.73 5.83 6.00; -2.73 5.83 8.42; -0.77 4.85 8.41; -0.78 4.85 10.68; -2.73 5.83 10.69; -2.73 5.81 12.99; -0.78 4.86 12.99; -0.75 4.82 15.36; -2.71 5.83 15.27; -1.75 7.79 6.24; 1.18 3.88 6.00; 1.18 3.88 8.42; -1.75 7.79 8.41; -1.75 7.78 10.73; 1.18 3.87 10.69; 1.16 3.87 12.97; -1.76 7.78 12.99; -1.74 7.78 15.15; 1.21 3.86 15.23; 0.20 1.92 6.24; -1.75 2.90 6.00; -1.75 2.90 8.42; 0.20 1.92 8.41; 0.20 1.92 10.71; -1.75 2.90 10.70; -1.76 2.92 12.99; 0.20 1.92 13.01; 0.20 1.92 15.29; -1.78 2.89 15.28"}, "notes_on_the_results": {"warnings": ["In the film's middle, bonds have changed by 0.00 Å rms and the spacing by −3.3%. So it is no longer quite the named crystal."]}, "run_times": ["structure search with the learned potential PET-MAD and D3 (122 atoms): 354 s on 16 vCPUs (AMD EPYC).", "r²SCAN+rVV10 relaxation of the stack in our DFT code (122 atoms): 3,000 s on 16 vCPUs (AMD EPYC).", "r²SCAN+rVV10 gating of the stack with frozen ions in our DFT code (122 atoms): 1,495 s on 16 vCPUs (Intel Xeon).", "r²SCAN+rVV10 gating of the stack with relaxed ions in our DFT code (122 atoms): 1,639 s on 32 vCPUs (AMD EPYC).", "r²SCAN+rVV10 dielectric response of the bulk crystal in our DFT code (6 atoms): 30 s on 16 vCPUs (AMD EPYC)."]}